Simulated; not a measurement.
{"formula": "SrTaF7", "space_group": "P2_1/m", "property": "point defect", "of": {"defect": "Ti on Ta's site"}, "method": {"name": "r²SCAN supercell at one k-point, searched from several starting structures in PBEsol, corrected for its size, and set against HSE06's band edges", "program": "VASP 6.6.1, with our DFT code for the band edges and the permittivity, and pydefect 0.10.1 for the correction", "known_error": "Twenty-four acceptors' levels were 0.26 eV from measured ones on average, and mostly too deep; formation energies were 0.5 eV off for Schottky and Frenkel pairs, nearly all in halides, and a like calculation of neutral oxygen vacancies was 0.8 eV off."}, "notes": ["Charges from +1 to −2 were calculated, in a supercell of 72 atoms whose images lie 9.9 Å apart. There, at one mean-value k-point, away from Γ, VASP relaxed eleven defect structures with PBEsol, and then, with r²SCAN, the best at each charge that the defect held. A relaxation stops, often at its first step in the second functional, once it is predicted to gain under 4 meV more in the first or 8 meV in the second, and that gain is counted. One that runs out of steps may have up to 50 meV left. The size correction (after Kumagai and Oba) uses a static permittivity of 7.7 to 8.6 by axis.", "Where Ti has a partly filled d or f shell, its levels are less sure, since r²SCAN misplaces such a shell.", "The remaining notes are on the crystal's structure and ground state.", "The gap of a halide in r²SCAN is typically 25 to 35% too narrow, by our tests."], "caution": "Some of these results are doubtful; see the notes after them.", "structure": {"cell": {"a": 4.875, "b": 7.218, "c": 6.718, "beta": 94.29}, "sites": [["Sr", "2e", 0.031, 0.25, 0.3169], ["Ta", "2e", 0.4644, 0.25, 0.7817], ["F", "2e", 0.1671, 0.25, 0.9542], ["F", "2e", 0.5837, 0.25, 0.5053], ["F", "2e", 0.649, 0.25, 0.0514], ["F", "4f", 0.1923, 0.0758, 0.6412], ["F", "4f", 0.3239, 0.5264, 0.2155]], "relaxed_in": "r²SCAN", "starting_structure": "a calculated one from the Materials Project"}, "values": {"host_band_gap_eV": 7.85, "stable_charges": [1, 0, -1, -2], "transition_levels": [{"charges": "+1/0", "above_valence_band_eV": 0.76, "below_conduction_band_eV": 7.08}, {"charges": "0/-1", "above_valence_band_eV": 2.15, "below_conduction_band_eV": 5.7}, {"charges": "-1/-2", "above_valence_band_eV": 7.53, "below_conduction_band_eV": 0.32}], "formation_energy_with_fermi_level_at_valence_band_top_eV": {"+1": 0.98, "0": 1.74, "-1": 3.89, "-2": 11.41}, "formation_energy_with_fermi_level_in_mid_gap_eV": -0.04, "growth_for_these_energies": {"favours_the_defect": "most", "chemical_potentials_from_elements_at_0_K_eV": {"Ti": -13.75, "Ta": -15.71}, "in_equilibrium_with": ["F₂ gas at 1000 K and 1 bar", "solid SrTiF₆ (structure by analogy)"]}, "unpaired_electrons": {"+1": 0, "0": 1, "-1": 0, "-2": 1}, "capture_of_a_carrier": {"charge_before": 0, "captures": "electron", "zero_phonon_line_eV": 5.7, "relaxation_energy_eV": 2.33, "mean_phonon_energy_meV": 58, "huang_rhys_factor": 40.3, "classical_barrier_to_nonradiative_capture_eV": 1.22, "emission_peak_if_radiative_eV": 3.37, "emission_width_at_300_K_eV": 0.96}}, "ground_state": {"method": "r²SCAN", "program": "our DFT code", "energy_above_hull_meV_per_atom": 0, "magnetic_order": "none"}, "notes_on_the_results": {"notes": ["Aligned by the mean electrostatic potential, HSE06's valence-band top lies 1.09 eV below r²SCAN's, and its conduction-band bottom 0.49 eV above r²SCAN's, whose gap is 6.26 eV with the supercell's settings. These values leave out spin–orbit coupling, which narrows the ground state's gap by 0.04 eV. Unless it is said below, a deep level stays put while those edges move, so its depth changes by that edge's shift.", "At a charge of −1, it has 7 F at 1.88 to 2.04 Å, where Ta had 7 F at 1.91 to 2.01 Å. At a charge of 0, with one unpaired electron and 93% of the atoms' spin on two F, it has 7 F at 1.84 to 2.11 Å, where Ta had 7 F at 1.91 to 2.01 Å, and lies 0.3 Å off the site. At a charge of −2, with one unpaired electron and 76% of the atoms' spin on one Ti, it has 7 F at 1.96 to 2.10 Å, where Ta had 7 F at 1.91 to 2.01 Å. At a charge of +1, it has 6 F at 1.81 to 2.12 Å, where Ta had 7 F at 1.91 to 2.01 Å (of which 1 F is now 3.14 Å away), and lies 0.4 Å off the site, and one F atom has moved 1.6 Å off its site.", "At a charge of 0 the defect can capture an electron from the conduction-band bottom, which frees 5.70 eV. The atoms then move, by 4.5 amu^½ Å in mass-weighted distance, and give 2.33 eV to phonons, so the emission peaks at 3.37 eV. Of that relaxation, 0.62 eV is the correction for the cell's size, mostly for the ions' polarisation beyond it. The motion and its forces are only those within the cell. By the forces that set off that motion, the phonons' mean energy is 58 meV, and so the Huang–Rhys factor is 40. That makes the band 0.86 eV wide at half its height in the cold, and 0.96 eV at 300 K. The two states' parabolas cross 1.2 eV up, which is the classical barrier to capture without light. Any error in HSE06's gap passes into these energies. Stiff modes rule the phonons' mean energy, so the Huang–Rhys factor is a lower bound. The electron is taken from its band's edge, though by this method it first traps itself in this crystal, by 1.27 eV, which would lower the zero-phonon line by as much. In our tests in GaN, this method's emission peaks were 0.15 to 0.9 eV too low.", "F₂ is taken as no richer than at 1000 K and 1 bar, and all else is at 0 K. With the Fermi level less than 3.96 eV below the conduction-band bottom its energy is below zero, so it would form until it had pushed the Fermi level back.", "The level (+1/0) lies inside r²SCAN's own valence band, and would leave the gap if it moved with that edge to HSE06's. The level (−1/−2) lies inside r²SCAN's own conduction band, and would leave the gap if it moved with that edge to HSE06's. By this method, the last hole at a charge of +1 is bound hardly more deeply, if at all, than one that traps itself in the perfect crystal, which gains 1.61 eV with its self-interaction avoided. So it may belong or pass to the host, and that charge may not be stable. By this method, the last electron at a charge of −2 is bound hardly more deeply, if at all, than one that traps itself in the perfect crystal, which gains 1.27 eV with its self-interaction avoided. So it may belong or pass to the host, and that charge may not be stable. This Ti has no valence electron left to give once the defect's charge is −1, so at +1 the further holes are on the host's atoms, some of which may have formed a new bond. Only the nearest neighbours are listed, so longer bonds may be left out. HSE06 often makes so wide a gap too narrow, by a few tenths of an eV or, in the widest, by over 2 eV, so levels may lie further from one edge or both than is given, and one just inside the true gap may be missed. The edges' error also passes into the formation energies of charged states, and of those with a shallow or localised carrier."]}, "run_times": {"this_property": ["Our DFT code, r²SCAN single point (18 atoms, 40 k-points): 8 s on 4 vCPUs (AMD EPYC).", "Our DFT code, HSE06 single point with band energies (18 atoms, 24 k-points, bands at 2 k-points): 48 s on 16 vCPUs (AMD EPYC).", "Our DFT code, r²SCAN single point with band energies (18 atoms, 72 k-points, bands at 4 k-points): 11 s on 4 vCPUs (AMD EPYC).", "Our DFT code, r²SCAN DFPT Γ-point phonons, permittivity and Born charges with their ground state (18 atoms, 40 k-points, further k-points of its own for the field's response): 30 s on 16 vCPUs (AMD EPYC).", "pydefect, finite-size charge corrections, 13 runs: 2 to 3 s each on 4 vCPUs, summing to 28 s.", "Its runs, timed or not, include those on the perfect crystal, and any on an element, but not those behind its hull of competing phases."]}}